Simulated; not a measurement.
{"formula": "Sn0.733La0.267Te", "space_group": "Fm-3m", "property": "random alloy", "of": {"alloy": "Sn1-xLaxTe", "x": 0.267}, "method": {"name": "r²SCAN+rVV10 on a special quasirandom cell of 60 atoms, at 0 K and without the entropy of mixing; the gap is HSE06's without spin–orbit coupling, from that cell's highest filled level to its lowest empty one", "program": "The DFT code, and icet 4.0 for the arrangement"}, "notes": ["The gap is that of one small arrangement, whose outermost levels may lie on a few atoms, so it can differ in a larger cell.", "Neither end member was found to have moments, and the cell was calculated without spin.", "Spin–orbit coupling is left out, which may narrow the gap.", "The distances are means over each shared site's 6 nearest atoms in the structure that is given, and leave out any bond that the cell has formed since.", "The formation energy is relative to double hcp La, grey Sn and trigonal Te."], "caution": "Some of these results are doubtful; see the notes after them.", "values": {"band_gap_eV": 0.65, "mixing_energy_meV_per_atom": 19.8, "interaction_parameter_eV_per_shared_site": 0.202, "formation_energy_eV_per_atom": -0.679, "density_g_per_cm3": 6.12, "volume_Å3_per_atom": 34.13, "volume_above_vegards_law_percent": 6.2, "mean_lengths_of_the_given_structures_bonds_Å": {"Sn–Te": 3.34, "La–Te": 3.26}}, "structure": {"cell": {"a": 6.492}, "sites": [[{"Sn": 0.733, "La": 0.267}, "4a", 0, 0, 0], ["Te", "4b", 0.5, 0.5, 0.5]], "relaxed_in": "r²SCAN+rVV10", "starting_structure": "one between the relaxed SnTe and LaTe, both begun in the structure of SnTe, which is a measured one from the Crystallography Open Database"}, "ground_state": {"method": "r²SCAN+rVV10", "program": "dft", "energy_above_hull_meV_per_atom": 119}, "notes_on_the_results": {"notes": ["The cell didn't keep the structure that is given, since its atoms moved up to 1.9 Å from their sites, so its values are those of a distorted form.", "By a learned potential, LaTe would distort in this structure and gain 3 meV per atom. Its energy and volume leave that out, while the alloy's cell was free to distort, so the mixing energy may be too low, and the departure from Vegard's law may be the distortion's.", "Among measured and predicted phases the hull is of SnTe (Fm-3m), La2Te3 (Pnma) and Sn, and lies 99 meV per atom below the end members in this structure, from which the mixing energy is taken.", "The structure is the supercell's average, in SnTe's symmetry, and the atoms lie up to 1.87 Å from its sites. A learned potential took the relaxation's first steps, and DFT finished it."], "on_the_method": {"known_error": "In our tests on 27 semiconductors to which it gave under 1 eV, HSE06 missed the measured gap by 0.2 eV on average."}}, "run_times": {"this_property": ["r²SCAN+rVV10 single point, 11 runs: from 4 s (2 atoms, 5×5×5 k-mesh, spin-polarised) to 10 s (4 atoms, 512 k-points, spin-polarised, light settings) on 4 vCPUs (AMD EPYC), summing to 66 s.", "r²SCAN+rVV10 single point (60 atoms, 60 k-points): 4.9 min on 16 vCPUs (AMD EPYC).", "r²SCAN+rVV10 relaxation, 7 runs (2 atoms): from 5 s (7×7×7 k-mesh, 4 steps) to 13 s (7×7×7 k-mesh, spin-polarised, 8 steps) on 4 vCPUs (AMD EPYC), summing to 65 s.", "r²SCAN+rVV10 relaxation (60 atoms, 3×3×3 k-mesh, 7 steps): 6.8 min on 16 vCPUs (AMD EPYC).", "r²SCAN+rVV10 single point with band energies, 4 runs (2 atoms): from 4 s (7×7×7 k-mesh, bands at 11 k-points) to 7 s (9×9×9 k-mesh, bands at 132 k-points) on 4 vCPUs (AMD EPYC), summing to 23 s.", "r²SCAN+rVV10 single point with band energies, 4 runs (60 atoms, 18 k-points): from 2.8 min (bands at 15 k-points) to 3.8 min (bands at 38 k-points) on 16 vCPUs (AMD EPYC), summing to 13 min.", "r²SCAN+rVV10 single point with density of states (2 atoms, 13×13×13 k-mesh): 5 s on 4 vCPUs (AMD EPYC).", "r²SCAN+rVV10+SOC single point with density of states (2 atoms, 13×13×13 k-mesh): 10 s on 16 vCPUs (AMD EPYC).", "r²SCAN+rVV10+SOC single point with band energies (2 atoms, 13×13×13 k-mesh, bands at 9 k-points): 10 s on 4 vCPUs (AMD EPYC).", "r²SCAN+rVV10+SOC single point with band energies (2 atoms, 13×13×13 k-mesh, with a search for the band edges over many further k-points): 6 s on 16 vCPUs (AMD EPYC).", "The learned potential PET-MAD, first guess at the structure, which DFT may not use (2 atoms): 8 s on 4 vCPUs (Intel Xeon).", "The learned potential PET-MAD, relaxations of the shaken end members, with the choice of their supercell (60 atoms): 61 s on 4 vCPUs (AMD EPYC).", "icet and the learned potential PET-MAD, search for a special quasirandom structure, and its relaxation to start DFT from (60 atoms): 48 s on 4 vCPUs (AMD EPYC).", "r²SCAN+rVV10 relaxation, unconverged, 6 runs (60 atoms, 3×3×3 k-mesh, 6 steps): 8.4 to 11 min each on 16 vCPUs (AMD EPYC), summing to 59 min.", "HSE06 single point with band energies (60 atoms, 4 k-points, bands at 3 k-points): 7.6 min on 32 vCPUs (AMD EPYC).", "Together these used 27 vCPU-hours.", "Of these, the runs added for a random alloy's supercell (methods run: r²SCAN+rVV10, a learned potential, HSE06) used 27 vCPU-hours.", "A calculation may also rest on runs that weren't added for it.", "Its runs, timed or not, include those on its pure end members."]}}